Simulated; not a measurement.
{"material": "amorphous SiO₂/largely crystalline HfO₂ with an oxide layer of 50% Be and 50% Ti", "family": "dipole layers between amorphous silica and largely crystalline hafnia", "design": {"dopant": "Ti", "codopant": "Be", "share": 50}, "added_cations_1e14_per_cm2": {"Be": 3.63, "Ti": 3.63}, "method": "Learned potentials made this structure. NEP89 quenched the two films, and PET-MAD relaxed them, and then, with every mass set to 25 u, melted the middle of the stack at 5000 K, held it at 3200 K for 4.5 ps, cooled it to 1400 K in 9 ps and then to 100 K, and relaxed it. r²SCAN at 500 eV (PAW, Γ point, dipole correction) then relaxed it for up to 12 steps, towards 0.12 eV/Å. Atoms tagged 0 stayed where the potentials put them, and those tagged 2 moved as one body. The undoped stacks' and crystalline oxides' values were calculated beforehand in the DFT code, with the same PAW files. A threshold shift is the vacuum step of a blank, which is the same stack with a layer of HfO₂, less this stack's.", "check_against_measurements": "This method missed its check: for six elements, differences between mean shifts were 0.32 V off, where 0.25 was allowed and predicting no change gives 0.44. That supports a large change's direction, and not its size. The other quantities are unchecked. No measured shift was compared for Be. Measured with Ti alone, in other stacks: about +0.25 V for 1 nm of its oxide (Maeng et al., Applied Physics Letters 96, 082905, 2010).", "limits": "There is no silicon channel, gate metal or fixed charge, and the layer was put at the interface by hand. The potentials have no explicit long-range electrostatics. PET-MAD's energies favour large dipoles more than r²SCAN's do, so it probably exaggerates differences between layers. The slab's free faces can set its gap. The melt's height is fixed by an assumed volume for each oxide, which the added thickness mostly repeats.", "note": "This is one small glass. Its step scatters from glass to glass by 0.6 to 1.2 V, depending on the layer, so only the mean of many is a prediction. A state's shares are as the DFT code divides it among the atoms, and another division would give other shares.", "zero_of_the_shifts": "The blank only adds HfO₂ to HfO₂, which should shift nothing, yet its vacuum step lies 0.26 ± 0.05 V from that of the stack with no layer, for an unknown cause. So the zero of these shifts is unsure by about that much, and those from the blank were mostly more negative than the measured ones.", "threshold_shift_of_all_cells_V": {"mean": 0.081, "standard_error": 0.068, "cells": 128, "mean_from_the_stack_with_no_layer": 0.345}, "r2SCAN": {"vacuum_step_hafnia_less_silica_eV": -1.727, "slab_gap_eV": 3.557, "highest_filled_state_shares": {"O": 0.95, "Si": 0.0, "Hf": 0.03, "Ti": 0.01, "Be": 0.0}, "lowest_empty_state_shares": {"O": 0.21, "Si": 0.01, "Hf": 0.01, "Ti": 0.76, "Be": 0.0}, "threshold_shift_V": -0.179, "largest_force_left_eV_per_angstrom": 0.073, "dopants": {"Be": {"effective_coordination_number": 3.08, "oxygen_bond_angstrom": 1.596, "share_of_its_oxygens_on_Si": 0.38, "share_of_its_oxygens_on_Hf": 0.69}, "Ti": {"effective_coordination_number": 4.53, "oxygen_bond_angstrom": 1.877, "share_of_its_oxygens_on_Si": 0.5, "share_of_its_oxygens_on_Hf": 0.44}}, "Si_O_Si_bridges": 40, "oxygens_on_one_Si": 16, "O_O_bonds": 0}, "structure_from_the_learned_potentials": {"cell_angstrom": [10.5, 10.5, 28.0], "elements": "O O O O O Si O Si O O O O Si O Si O Si O Si O O O O Si O Si Si Si O Si O O O Si O Si Si O Si Si O O Si O O Si O Si O O O O O O O Si Si O O O O Si O O O O O O Si O O Si O Hf O O O O Hf Hf O O Hf O O Hf O O Hf O Hf O O O O O Hf O Hf O O O O O O O Hf O O O Hf Hf Hf O O Hf O Hf Hf O O O Hf Hf Hf O O O O O O Hf Hf Hf O O Hf O O O O O O Hf O Ti O Ti Ti O O O Be Be Be O O O O Be O O Ti O", "tags": "00010111010101100110000000010110111000000010110111001100010111111011110112222121121122112121222212112222122121122112121222111122211211121111121211111111111111111111", "positions_angstrom": [[1.98, 3.914, 7.801], [7.871, 2.614, 7.919], [5.545, 5.747, 6.423], [5.257, 8.109, 10.28], [4.013, 0.08, 5.843], [0.946, 2.119, 12.914], [3.902, 5.974, 9.358], [1.235, 6.348, 11.154], [9.98, 6.447, 5.041], [7.815, 3.938, 12.064], [4.756, 4.007, 8.19], [4.812, 1.367, 12.076], [0.583, 4.335, 8.53], [7.243, 9.77, 9.55], [3.797, 7.426, 10.027], [0.914, 9.46, 8.78], [7.845, 2.907, 6.304], [0.912, 5.839, 12.664], [2.354, 9.976, 9.215], [8.814, 4.104, 5.783], [8.344, 1.584, 5.468], [6.611, 7.559, 8.1], [1.002, 4.284, 5.387], [5.262, 9.753, 6.459], [1.362, 9.98, 6.267], [8.335, 0.04, 5.991], [10.143, 5.045, 5.882], [8.597, 2.516, 12.004], [5.351, 8.254, 5.835], [5.315, 6.83, 14.584], [10.204, 2.652, 11.991], [2.798, 0.661, 8.094], [7.987, 6.566, 11.389], [5.241, 10.454, 12.824], [2.328, 2.628, 12.271], [9.176, 7.733, 5.68], [5.084, 4.227, 6.621], [10.095, 8.07, 6.976], [2.203, 3.553, 6.213], [0.196, 9.522, 7.332], [6.27, 3.27, 6.053], [4.989, 9.603, 8.046], [3.941, 2.756, 12.201], [9.394, 0.018, 7.246], [8.348, 1.849, 10.419], [4.716, 4.61, 9.684], [2.123, 1.965, 5.908], [5.153, 3.755, 14.984], [7.99, 1.542, 13.096], [4.108, 6.95, 13.581], [6.756, 10.362, 6.33], [8.835, 9.25, 5.062], [2.838, 7.059, 11.319], [6.563, 9.679, 12.304], [10.26, 2.956, 8.703], [2.582, 0.539, 6.495], [6.294, 7.138, 6.553], [3.071, 8.516, 9.112], [7.734, 7.048, 5.872], [3.656, 1.041, 17.879], [8.547, 4.461, 9.725], [7.61, 5.09, 10.911], [6.136, 5.066, 10.286], [0.449, 7.75, 10.924], [1.999, 10.302, 10.762], [10.331, 5.324, 7.484], [4.132, 3.603, 10.809], [0.982, 5.237, 9.932], [8.732, 2.944, 9.204], [4.473, 3.585, 13.52], [3.7, 4.014, 5.805], [6.084, 8.818, 9.028], [9.604, 8.162, 13.519], [1.831, 7.368, 21.431], [5.329, 0.685, 22.959], [0.081, 0.998, 21.132], [5.328, 3.492, 22.897], [1.532, 7.551, 19.405], [8.832, 2.118, 21.426], [4.402, 0.897, 16.003], [0.92, 0.473, 12.994], [1.829, 0.685, 22.954], [3.816, 3.147, 18.537], [0.022, 7.8, 17.356], [5.332, 8.745, 22.905], [5.332, 7.369, 21.436], [3.131, 1.256, 14.496], [8.487, 9.97, 18.557], [3.582, 10.033, 22.53], [8.575, 4.639, 18.667], [0.083, 10.035, 22.528], [8.691, 2.139, 19.317], [3.58, 0.999, 21.139], [8.831, 5.932, 22.956], [5.326, 5.931, 22.959], [7.085, 8.777, 20.954], [7.868, 8.138, 12.593], [0.081, 6.251, 21.137], [0.519, 6.96, 14.29], [5.443, 7.312, 19.316], [1.829, 5.931, 22.952], [3.58, 6.252, 21.136], [1.827, 3.492, 22.892], [7.08, 6.253, 21.144], [0.458, 5.168, 17.98], [3.574, 3.521, 20.942], [0.078, 4.781, 22.521], [5.737, 0.424, 14.369], [0.08, 8.772, 20.951], [6.428, 1.15, 16.713], [10.383, 3.405, 18.802], [3.577, 4.782, 22.523], [5.33, 2.117, 21.43], [5.739, 9.952, 18.817], [4.958, 7.547, 16.014], [7.082, 10.035, 22.535], [5.445, 2.14, 19.352], [1.83, 2.117, 21.423], [7.13, 8.42, 18.847], [1.834, 8.743, 22.9], [8.829, 3.493, 22.895], [0.076, 3.523, 20.938], [5.22, 6.188, 17.676], [1.856, 6.605, 17.691], [10.48, 9.047, 18.9], [3.398, 5.207, 17.936], [7.079, 3.526, 20.944], [7.081, 1.002, 21.145], [8.832, 8.744, 22.908], [5.87, 4.522, 18.545], [6.653, 3.134, 14.93], [7.079, 4.782, 22.528], [7.054, 1.042, 18.586], [3.487, 9.738, 18.943], [8.912, 7.498, 19.346], [8.836, 0.686, 22.956], [9.171, 6.22, 17.418], [1.926, 2.811, 19.226], [7.227, 6.974, 17.39], [9.766, 6.017, 15.543], [8.826, 0.948, 15.58], [3.589, 8.775, 20.949], [0.109, 2.269, 17.251], [8.832, 7.371, 21.436], [0.596, 2.612, 14.421], [0.561, 9.422, 11.711], [6.743, 7.264, 13.968], [0.067, 1.417, 15.707], [7.29, 1.455, 14.83], [3.926, 9.521, 12.928], [0.984, 10.357, 15.645], [2.114, 7.154, 15.74], [7.197, 4.252, 19.342], [3.468, 8.136, 16.147], [3.276, 8.021, 12.865], [1.726, 8.513, 13.302], [3.502, 9.619, 15.694], [9.304, 9.857, 11.32], [1.584, 10.188, 18.978], [8.229, 10.492, 10.411], [5.37, 5.321, 15.365], [3.401, 8.121, 17.787], [2.267, 10.174, 14.325], [4.348, 3.05, 16.258]]}, "structure_after_r2SCAN": {"cell_angstrom": [10.5, 10.5, 28.0], "elements": "O O O O O Si O Si O O O O Si O Si O Si O Si O O O O Si O Si Si Si O Si O O O Si O Si Si O Si Si O O Si O O Si O Si O O O O O O O Si Si O O O O Si O O O O O O Si O O Si O Hf O O O O Hf Hf O O Hf O O Hf O O Hf O Hf O O O O O Hf O Hf O O O O O O O Hf O O O Hf Hf Hf O O Hf O Hf Hf O O O Hf Hf Hf O O O O O O Hf Hf Hf O O Hf O O O O O O Hf O Ti O Ti Ti O O O Be Be Be O O O O Be O O Ti O", "tags": "00010111010101100110000000010110111000000010110111001100010111111011110112222121121122112121222212112222122121122112121222111122211211121111121211111111111111111111", "positions_angstrom": [[1.98, 3.914, 7.801], [7.871, 2.614, 7.919], [5.545, 5.747, 6.423], [5.236, 8.121, 10.26], [4.013, 0.08, 5.843], [0.905, 2.143, 12.824], [3.9, 6.002, 9.28], [1.214, 6.378, 11.08], [9.98, 6.447, 5.041], [7.827, 4.011, 12.026], [4.756, 4.007, 8.19], [4.745, 1.375, 11.929], [0.583, 4.335, 8.53], [7.241, 9.776, 9.512], [3.786, 7.443, 9.953], [0.914, 9.46, 8.78], [7.845, 2.907, 6.304], [0.89, 5.865, 12.582], [2.358, 9.978, 9.195], [8.814, 4.104, 5.783], [8.344, 1.584, 5.468], [6.611, 7.559, 8.1], [1.002, 4.284, 5.387], [5.262, 9.753, 6.459], [1.362, 9.98, 6.267], [8.335, 0.04, 5.991], [10.143, 5.045, 5.882], [8.581, 2.578, 11.946], [5.351, 8.254, 5.835], [5.331, 6.874, 14.374], [10.188, 2.698, 11.888], [2.798, 0.661, 8.094], [8.012, 6.625, 11.272], [5.21, 10.49, 12.696], [2.29, 2.645, 12.189], [9.176, 7.733, 5.68], [5.084, 4.227, 6.621], [10.095, 8.07, 6.976], [2.203, 3.553, 6.213], [0.196, 9.522, 7.332], [6.27, 3.27, 6.053], [4.989, 9.603, 8.046], [3.9, 2.769, 12.1], [9.394, 0.018, 7.246], [8.308, 1.882, 10.391], [4.705, 4.648, 9.654], [2.123, 1.965, 5.908], [5.19, 3.795, 14.841], [7.99, 1.573, 13.011], [4.118, 6.938, 13.373], [6.756, 10.362, 6.33], [8.835, 9.25, 5.062], [2.796, 7.094, 11.222], [6.552, 9.774, 12.16], [10.26, 2.956, 8.703], [2.582, 0.539, 6.495], [6.294, 7.138, 6.553], [3.067, 8.522, 9.03], [7.734, 7.048, 5.872], [3.637, 1.077, 17.719], [8.52, 4.491, 9.668], [7.604, 5.141, 10.854], [6.106, 5.106, 10.296], [0.403, 7.765, 10.847], [2.017, 10.28, 10.75], [10.331, 5.324, 7.484], [4.072, 3.647, 10.742], [0.975, 5.242, 9.903], [8.729, 2.968, 9.185], [4.482, 3.573, 13.405], [3.7, 4.014, 5.805], [6.082, 8.82, 9.013], [9.595, 8.228, 13.401], [1.827, 7.378, 21.176], [5.324, 0.696, 22.704], [0.076, 1.009, 20.878], [5.324, 3.503, 22.642], [1.493, 7.52, 19.15], [8.828, 2.128, 21.171], [4.359, 0.952, 15.846], [0.846, 0.498, 12.924], [1.824, 0.696, 22.699], [3.815, 3.189, 18.333], [-0.011, 7.771, 17.09], [5.328, 8.756, 22.65], [5.328, 7.38, 21.18], [3.035, 1.268, 14.385], [8.487, 9.958, 18.321], [3.578, 10.044, 22.275], [8.509, 4.6, 18.395], [0.078, 10.046, 22.274], [8.696, 2.128, 19.075], [3.576, 1.01, 20.884], [8.827, 5.943, 22.701], [5.322, 5.942, 22.704], [7.081, 8.788, 20.699], [7.894, 8.236, 12.411], [0.076, 6.262, 20.882], [0.468, 6.995, 14.173], [5.448, 7.337, 19.095], [1.825, 5.942, 22.697], [3.576, 6.263, 20.881], [1.823, 3.503, 22.636], [7.076, 6.264, 20.888], [0.407, 5.143, 17.739], [3.57, 3.532, 20.686], [0.074, 4.792, 22.266], [5.686, 0.495, 14.228], [0.076, 8.783, 20.696], [6.382, 1.185, 16.538], [10.374, 3.388, 18.559], [3.573, 4.792, 22.268], [5.325, 2.128, 21.175], [5.728, 9.95, 18.574], [4.952, 7.614, 15.779], [7.078, 10.046, 22.28], [5.472, 2.167, 19.113], [1.825, 2.128, 21.168], [7.127, 8.422, 18.593], [1.83, 8.754, 22.645], [8.825, 3.504, 22.64], [0.072, 3.534, 20.683], [5.144, 6.246, 17.45], [1.81, 6.568, 17.452], [10.469, 9.031, 18.628], [3.349, 5.194, 17.678], [7.075, 3.537, 20.689], [7.077, 1.013, 20.89], [8.828, 8.755, 22.653], [5.786, 4.575, 18.356], [6.699, 3.197, 14.827], [7.075, 4.793, 22.273], [7.057, 1.044, 18.378], [3.499, 9.716, 18.686], [8.904, 7.482, 19.089], [8.831, 0.697, 22.701], [9.109, 6.19, 17.187], [1.907, 2.841, 19.004], [7.184, 6.976, 17.154], [9.708, 5.978, 15.322], [8.771, 0.913, 15.507], [3.585, 8.786, 20.694], [0.147, 2.172, 17.077], [8.828, 7.382, 21.181], [0.536, 2.64, 14.32], [0.522, 9.431, 11.633], [6.748, 7.342, 13.769], [0.031, 1.349, 15.53], [7.268, 1.482, 14.727], [3.92, 9.53, 12.851], [0.908, 10.258, 15.507], [2.115, 7.182, 15.536], [7.134, 4.258, 19.094], [3.456, 8.139, 15.976], [3.26, 8.037, 12.729], [1.704, 8.545, 13.16], [3.452, 9.658, 15.636], [9.242, 9.858, 11.276], [1.599, 10.134, 18.717], [8.157, 10.542, 10.411], [5.386, 5.372, 15.177], [3.438, 8.007, 17.604], [2.23, 10.151, 14.223], [4.357, 3.091, 16.088]]}, "run_times": ["melt and quench of 2 cells with the learned potential PET-MAD, 64 runs (164 atoms): 2,217 to 6,527 s each on 4 vCPUs (AMD EPYC, Intel Xeon).", "r²SCAN relaxation, 128 runs (164 atoms): 104 to 839 s each on 16 vCPUs (AMD EPYC, Intel Xeon).", "HSE06 single point, 4 runs (164 atoms): 380 to 562 s each on 16 vCPUs (AMD EPYC)."]}